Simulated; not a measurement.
{"formula": "YCoB", "space_group": "P4/nmm", "property": "relaxed structure and formation energy", "method": {"name": "r²SCAN+rVV10", "program": "dft", "known_error": "On layered crystals in our tests, it missed measured formation enthalpies by 0.08 eV per atom and volumes by 1.9% on average. Its competing phases and elements may have used one too. Put on one zero, their energies agreed within 0.13 meV per atom in nine of ten, but about one magnetic run in fifty ended in another state."}, "notes": ["A learned potential took the relaxation's first steps, and DFT finished it. No distortion of lower symmetry was looked for, except any that an order of spins or orbitals brings, so the crystal may be unstable against one.", "The hull is built from a list of measured and predicted phases of these elements, in the same method. Most of those were relaxed by a learned potential and then loosely by DFT, which in a few left the potential's cell as it was.", "In our tests the cohesive energies of 22 transition metals missed by 0.4 eV per atom on average, and a compound carries its elements' errors in proportion.", "The states at the Fermi level are averaged over about 0.1 eV.", "Our list of phases has no other structure of this formula, so none was compared.", "r²SCAN puts the magnetic metals Cr, Fe and Co too low in energy beside many of their compounds, so one that has been made can seem unstable, most of all where that element is among its competing phases. In our tests, the formation energies of CoSb, Co₂P, Zr₂Co, HfCo₂, FeGe, FeSi and Cr₃Si lay about 0.1 to 0.2 eV per atom above measured ones, but those of Pt's alloys with Cr or Fe (CrPt₃, FePt, FePt₃ and Fe₃Pt) lay about as far below."], "values": {"formation_energy_eV_per_atom": -0.464, "energy_above_hull_meV_per_atom": 0, "cohesive_energy_eV_per_atom": 5.68, "band_gap_eV": 0.0, "states_at_fermi_level_per_eV_per_atom": 0.43, "unenhanced_sommerfeld_coefficient_mJ_per_K2_per_mol_of_atoms": 1.02, "density_g_per_cm3": 5.63, "volume_Å3_per_atom": 15.61, "magnetic_order": "none", "dimensions_of_bonding": 2, "is_polar": false, "nearest_neighbours_Å": {"Co–B": 2.0, "Y–B": 2.81}, "neighbours": {"Y": "4 B at 2.81 Å, 4 Co at 2.87 Å and 4 Y at 3.51 Å [1 more B at 3.22 Å]", "Co": "4 B at 2.00 Å, 4 Co at 2.48 Å and 4 Y at 2.87 Å [CoB₄ tetrahedron, angles 103 to 123°]", "B": "4 Co at 2.00 Å and 4 Y at 2.81 Å"}, "lowest_mixture_of_other_formulas": [{"formula": "YCo2B2", "space_group": "I4/mmm", "share_of_atoms": 0.833, "formation_energy_eV_per_atom": -0.533, "structure_is_from": "the Materials Project"}, {"formula": "Y", "share_of_atoms": 0.167}], "energy_above_that_mixture_meV_per_atom": -19}, "structure": {"origin_choice": 2, "cell": {"a": 3.514, "c": 7.585}, "sites": [["Y", "2c", 0.25, 0.25, 0.2992], ["Co", "2a", 0.75, 0.25, 0], ["B", "2c", 0.25, 0.25, 0.8752]], "relaxed_in": "r²SCAN+rVV10", "before_relaxation": {"source": "a calculated one from the Alexandria database", "space_group": "P4/nmm", "origin_choice": 2, "cell": {"a": 3.535, "c": 7.589}, "sites": [["Y", "2c", 0.25, 0.25, 0.3019], ["Co", "2a", 0.75, 0.25, 0], ["B", "2c", 0.25, 0.25, 0.8715]]}}, "notes_on_the_results": {"notes": ["The strongest bonds, judged by their lengths, form layers, and the shortest contact between those is Y–Y at 3.93 Å.", "The formation energy is relative to hcp Y (ferromagnetic in r²SCAN+rVV10, unlike the real metal; the moments lower that metal by about 40 meV per Y atom), ferromagnetic fcc Co (lower in r²SCAN+rVV10 than its usual form) and α-rhombohedral B.", "The relaxed crystal is itself among the listed phases, one from Alexandria.", "No lower state came from starting with parallel or opposed spins."]}, "run_times": {"relaxation_and_ground_state": ["The learned potential PET-OMat, first guess at the structure, which DFT may not use (6 atoms): 10 s on 4 vCPUs (Intel Xeon).", "r²SCAN+rVV10 single point, 9 runs (6 atoms): from 8 s (486 k-points, light settings) to 16 s (486 k-points, spin-polarised, light settings) on 4 vCPUs (AMD EPYC), summing to 1.7 min.", "r²SCAN+rVV10 single point, 8 runs (12 atoms, 256 k-points, spin-polarised, light settings): 9 to 20 s each on 16 vCPUs (AMD EPYC), summing to 1.8 min.", "r²SCAN+rVV10 relaxation (6 atoms, 384 k-points, 5 steps): 13 s on 4 vCPUs (AMD EPYC).", "r²SCAN+rVV10 relaxation (6 atoms, 968 k-points, 4 steps): 8 s on 16 vCPUs (AMD EPYC).", "r²SCAN+rVV10 single point with band energies (6 atoms, 486 k-points, bands at 214 k-points): 16 s on 4 vCPUs (AMD EPYC).", "Together these used 39 vCPU-minutes."]}}